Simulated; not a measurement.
{"formula": "KMgF3", "space_group": "Pm-3m", "property": "the elastic constants, and the bulk, shear and Young's moduli", "method": {"name": "small strains, starting from the crystal as relaxed in r²SCAN", "program": "our DFT code", "run_in": "r²SCAN", "as_run": ["Our DFT code strained the relaxed crystal, in r²SCAN."], "in_general": "The cell is strained slightly along each independent direction, its atoms are relaxed, and the elastic constants are read from the stresses, in the ground state's own method and magnetic order. The moduli are Hill's means for a dense polycrystal at 0 K. They say how a perfect crystal gives at first, and nothing of when it yields or breaks. Our DFT code, VASP or ABINIT gives the forces and stresses, and our own scripts fit the constants to them. Outside our DFT code they also relax the atoms, and they correct VASP's stress for its cutoff."}, "notes": ["Our DFT code strained the relaxed crystal, in r²SCAN."], "structure": {"cell": {"a": 3.981}, "sites": [["K", "1a", 0, 0, 0], ["Mg", "1b", 0.5, 0.5, 0.5], ["F", "3c", 0, 0.5, 0.5]], "relaxed_in": "r²SCAN", "starting_structure": "a measured one from the Crystallography Open Database"}, "values": {"bulk_modulus_in_GPa": 78, "shear_modulus_in_GPa": 51, "Young's_modulus_in_GPa": 127}, "notes_on_the_results": {"notes": ["Elastic constants in GPa (atoms relaxed under strains of about 1%): C₁₁ = 149, C₁₂ = 42.5, C₄₄ = 50.2.", "A polycrystal, by Hill's mean: bulk modulus 78.1 GPa, shear modulus 51.5 GPa, Young's modulus 127 GPa, Poisson's ratio 0.23."]}, "run_times": {"this_calculation": ["Our DFT code, r²SCAN relaxation in a fixed cell for the elastic constants, 2 runs (5 atoms, 250 k-points, 1 step): 3 s each on 4 vCPUs (AMD EPYC)."]}}